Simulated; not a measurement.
{"formula": "ScInS2", "space_group": "R-3m", "property": "point defect", "of": {"defect": "interstitial S"}, "method": {"name": "r²SCAN supercell at one k-point, searched from several starting structures in PBEsol, corrected for its size, and set against HSE06's band edges", "program": "VASP 6.6.1, with our DFT code for the band edges and the permittivity, and pydefect 0.10.1 for the correction"}, "notes": ["Charges from 0 to −2 were calculated, in a supercell of 48 atoms whose images lie 10.8 Å apart. There, at one mean-value k-point, away from Γ, VASP relaxed nine defect structures with PBEsol, and then, with r²SCAN, the best at each charge that the defect held. A relaxation stops, often at its first step in the second functional, once it is predicted to gain under 4 meV more in the first or 8 meV in the second, and that gain is counted. One that runs out of steps may have up to 50 meV left. The size correction (after Kumagai and Oba) uses a static permittivity of 44 to 119 by axis.", "Each charge's spin was chosen at a k-point that splits degenerate levels, and in PBEsol unless another came close there, so a higher one may be the true one. Only its likeliest places were calculated, so a lower one may have been missed. Only the nearest neighbours are listed, so longer bonds may be left out."], "caution": "The crystal's structure or ground state is in some doubt; see the notes after the results.", "values": {"host_band_gap_eV": 0.83, "stable_charges": [0, -2], "further_charges_may_be_stable": true, "transition_levels": [{"charges": "0/-2", "above_valence_band_eV": 0.39, "below_conduction_band_eV": 0.44}], "formation_energy_with_fermi_level_at_valence_band_top_eV": {"0": 2.35, "-1": 2.97, "-2": 3.14}, "formation_energy_with_fermi_level_in_mid_gap_eV": 2.3, "growth_for_these_energies": {"favours_the_defect": "most", "chemical_potentials_from_elements_at_0_K_eV": {"S": -1.41}, "in_equilibrium_with": ["the phases into which the crystal would decompose, in its place", "elemental In", "solid InS (structure by analogy)"]}, "capture_of_a_carrier": {"charge_before": -1, "captures": "hole", "zero_phonon_line_eV": 0.62, "relaxation_energy_eV": 0.74, "mean_phonon_energy_meV": 23, "huang_rhys_factor": 33.0, "classical_barrier_to_nonradiative_capture_eV": 0.01, "emission_peak_if_radiative_eV": null, "emission_width_at_300_K_eV": null}}, "structure": {"cell": {"a": 3.753, "c": 22.289}, "sites": [["Sc", "3a", 0, 0, 0], ["In", "3b", 0, 0, 0.5], ["S", "6c", 0, 0, 0.2691]], "relaxed_in": "r²SCAN", "starting_structure": "a calculated one from the Alexandria database"}, "ground_state": {"method": "r²SCAN", "program": "our DFT code", "energy_above_hull_meV_per_atom": 49, "magnetic_order": "none"}, "notes_on_the_results": {"notes": ["Aligned by the mean electrostatic potential, HSE06's valence-band top lies 0.18 eV below r²SCAN's, and its conduction-band bottom 0.04 eV above r²SCAN's, whose gap is 0.62 eV with the supercell's settings. Unless it is said below, a deep level stays put while those edges move, so its depth changes by that edge's shift.", "The level (0/−2) takes more than one electron at once (negative U), and there the charge −1 lies 0.23 eV higher.", "At a charge of −2, it has 3 In at 2.59 to 2.63 Å, 1 Sc at 2.78 Å and 4 S at 2.98 to 3.12 Å. At a charge of 0, it has 1 S at 2.04 Å, and one In atom has moved 0.9 Å away from it.", "These energies put the crystal 49 meV per atom above its competing phases of other formulas, so it is taken as level with them, which narrows the chemical potentials' range or fixes them. From its element at 0 K, whatever else that would form, it costs 1.41 eV less.", "At a charge of −1 the defect can capture a hole from the valence-band top, which frees 0.62 eV. The atoms then move, by 6.9 amu^½ Å in mass-weighted distance, and give 0.74 eV to phonons, which is more than that, so it gives off no light. Of that relaxation, 0.14 eV is the correction for the cell's size, mostly for the ions' polarisation beyond it. The motion and its forces are only those within the cell. By the forces that set off that motion, the phonons' mean energy is 23 meV, and so the Huang–Rhys factor is 33. The two states' parabolas cross 0.01 eV up, which is the classical barrier to capture without light. Any error in HSE06's gap passes into these energies. This capture is at the level (0/−1), 0.62 eV above the valence-band top and 0.21 eV below the conduction-band bottom. That isn't among the levels above, since the state at a charge of −1 misses being stable by 0.23 eV where it comes nearest. In that state, with one unpaired electron and 66% of the atoms' spin on two S, it has 1 S at 2.42 Å and 3 In at 2.54 to 2.69 Å, and one In atom has moved 1.1 Å away from it. Stiff modes rule the phonons' mean energy, so the Huang–Rhys factor is a lower bound. In our tests in GaN, this method's emission peaks were 0.15 to 0.9 eV too low.", "No run was made at a positive charge, since the search stops where PBEsol shows no level of the defect's own for more holes, so such a state isn't ruled out.", "The remaining notes are on the crystal's structure and ground state.", "Another structure of this formula, one built by analogy with a form of TlScS₂, in space group P6_3/mmc, lies 7 meV per atom below the crystal.", "At its size, the gap in r²SCAN is typically 20 to 40% too narrow, by our tests, and can be under half the real one."], "on_the_method": {"known_error": "This sort of defect wasn't checked systematically, but donors' levels deeper than 0.1 eV were 0.4 eV from measured ones on average, and anion vacancies' 0.6 eV; formation energies were 0.5 eV off for Schottky and Frenkel pairs, nearly all in halides, and a like calculation of neutral oxygen vacancies was 0.8 eV off."}}, "run_times": {"this_property": ["Our DFT code, r²SCAN single point, 2 runs (4 atoms): 4 s (100 k-points) and 4 s (400 k-points) on 4 vCPUs (Intel Xeon).", "Our DFT code, HSE06 single point with band energies (4 atoms, 196 k-points, bands at 2 k-points): 23 s on 16 vCPUs (Intel Xeon).", "Our DFT code, r²SCAN single point with band energies (4 atoms, 256 k-points, bands at 4 k-points): 4 s on 4 vCPUs (Intel Xeon).", "Our DFT code, r²SCAN DFPT Γ-point phonons, permittivity and Born charges with their ground state (4 atoms, 196 k-points, further k-points of its own for the field's response): 45 s on 4 vCPUs (Intel Xeon).", "Our DFT code, r²SCAN DFPT Γ-point phonons with their ground state (4 atoms, 722 k-points): 26 s on 16 vCPUs (Intel Xeon).", "pydefect, finite-size charge corrections, 7 runs: 2 to 3 s each on 4 vCPUs, summing to 15 s.", "Its runs, timed or not, include those on the perfect crystal, and any on an element, but not those behind its hull of competing phases."]}}